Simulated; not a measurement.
{"formula": "Bi2SF4", "space_group": "P4_2/mnm", "property": "band gap", "method": {"name": "HSE06, without phonons or spin–orbit coupling, but for the values that name the coupling", "program": "dft", "known_error": "In our tests on 56 compounds of Tl, Pb or Bi, HSE06 without spin–orbit coupling missed the measured gap by 0.5 eV on average, and was usually too wide."}, "notes": ["The change that spin–orbit coupling makes to the gap is from HSE06 made self-consistent with it.", "The gap with the coupling is the one to compare with measurement.", "In our tests on 16 gaps under 4 eV, HSE06 with the coupling was 0.2 eV narrower than measured on average, and it can be 1 eV narrower in an ionic crystal."], "structure": {"cell": {"a": 7.305, "c": 3.895}, "sites": [["Bi", "4f", 0.2839, 0.2839, 0], ["S", "2a", 0, 0, 0], ["F", "8i", 0.1642, 0.5899, 0]], "relaxed_in": "r²SCAN", "starting_structure": "a calculated one from the Alexandria database"}, "values": {"band_gap_eV": 2.41, "gap_type": "indirect", "valence_top_at": "M", "conduction_bottom_at": "Γ", "least_direct_gap_eV": 2.5, "least_direct_gap_at": "Γ", "band_gap_with_spin_orbit_eV": 1.44, "least_direct_gap_with_spin_orbit_eV": 1.51}, "ground_state": {"method": "r²SCAN", "program": "dft", "energy_above_hull_meV_per_atom": 52, "band_gap_eV": 2.01, "band_gap_with_spin_orbit_eV": 1.08, "magnetic_order": "none"}, "run_times": {"this_property": ["HSE06 single point with band energies, 2 runs (14 atoms): 12 s (45 k-points, bands at 1 k-point) and 15 s (54 k-points, bands at 2 k-points) on 16 vCPUs (AMD EPYC).", "HSE06+SOC single point with band energies (14 atoms, 45 k-points, bands at 1 k-point): 64 s on 16 vCPUs (AMD EPYC).", "Together these used 24 vCPU-minutes."]}}